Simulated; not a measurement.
{"formula": "Co4PdPt4", "space_group": "I4/mmm", "property": "magnetocrystalline anisotropy and orbital moments", "method": {"name": "r²SCAN with spin–orbit coupling, in the projected form, by second variation, summed by tetrahedra, without the spins' canting", "program": "dft", "known_error": "On 20 ferromagnetic metals in our tests, given their measured structures and orders, it had the measured easy direction for 16 and the anisotropy constant within a factor of two for 10, but another order can reverse its sign. r²SCAN has no unique form for spins that can tilt. On 60 random magnets with small cells, in the DFT code but with smearing, older PAW data and coarser k-meshes, the spin–orbit part in its multicollinear form, which we trust less, differed from the projected form's by a median of 21%, and had the other sign for 6."}, "notes": ["The anisotropy field is 2K/M, the magnetic hardness is √(K/μ₀M²), and the bound on the energy product is for a coercivity as large as that field.", "With so heavy an element, second variation can be a third off a self-consistent result.", "The anisotropy is for 0 K, and includes the dipolar energy. We haven't tested the orbital moments against measurements.", "The remaining notes are on the crystal's structure and ground state.", "r²SCAN puts the magnetic metals Cr, Fe and Co too low in energy beside many of their compounds, so one that has been made can seem unstable, most of all where that element is among its competing phases.", "r²SCAN can give a metal moments that are too large, or that the real one lacks, and can choose the wrong order."], "values": {"anisotropy_constant_MJ_per_m3": 2.95, "anisotropy_energy_meV_per_magnetic_atom": 0.56, "easy_axis": "c", "direction_is_clear_of_the_k_point_error": true, "anisotropy_field_T": 8.1, "magnetic_hardness_parameter": 2.11, "bound_on_the_energy_product_kJ_per_m3": 166, "spin_magnetisation_T": 0.91, "orbital_moments_μB": {"spins along c": {"Co": 0.072, "Pd": 0.017, "Pt": 0.071}, "spins along a": {"Co": 0.066, "Pd": 0.011, "Pt": 0.075}}}, "structure": {"cell": {"a": 7.971, "c": 3.82}, "sites": [["Co", "8i", 0.3522, 0, 0], ["Pd", "2a", 0, 0, 0], ["Pt", "8h", 0.3297, 0.3297, 0]], "relaxed_in": "r²SCAN", "starting_structure": "a calculated one from the Alexandria database"}, "ground_state": {"method": "r²SCAN", "program": "dft", "energy_above_hull_meV_per_atom": 56, "magnetic_order": "ferromagnetic"}, "notes_on_the_results": {"notes": ["Spin–orbit coupling is added to the collinear state by second variation. In r²SCAN the spin moments within atomic spheres are Co 2.16, Pd 0.22, Pt 0.30 μB. The magnetic atoms are taken to be those of Co.", "The easy axis is c. Spins at right angles to it, along a, cost 0.56 meV per magnetic atom more, so K = 2.95 MJ/m³, to within about 0.27 from the k-points and how they are summed.", "In meV per magnetic atom, the energy along a less that along c is made of +0.65 from spin–orbit coupling in second variation with smearing, −0.10 from removing the smearing and +0.02 from the dipolar fields between the atoms (without a sample's shape). Half the change in each element's spin–orbit energy is Co +0.20, Pd +0.09, Pt +0.46. That splits what two elements cause together equally between them, and would add up to the first part if second order were exact.", "Orbital moments are means over a site's atoms, projected on orthogonalised (Löwdin) atomic orbitals, in second variation, and positive where parallel to the atom's spin.", "The dipolar part is summed over the spin density of the run without spin–orbit coupling. It leaves out each atom's field on itself, taking an atom to be all the points that lie nearest to it.", "In its projected form, r²SCAN sees the spin density only along the direction that is being tested, so a tilt of the spins away from that direction has no exchange field. Symmetry lets the spins cant when they lie along some of these directions. The projected form leaves out the energy of that canting, which can exceed the whole anisotropy, and reverse its sign.", "By the DFT code's own check, the state without spin–orbit coupling may be unstable. No lower one was sought, and it could have another anisotropy.", "The finest k-mesh has 9,720 points. The directions' energies are summed on it by tetrahedra, which have no smearing but converge more slowly with the k-mesh. The density, the spin and orbital moments and the elements' shares have a Gaussian smearing of 0.1 eV. The PAW data and the cutoff, of 627 eV, are the defaults of the DFT code."]}, "run_times": {"this_property": ["r²SCAN single point (9 atoms, 360 k-points, spin-polarised): 34 s on 4 vCPUs (Intel Xeon).", "NumPy and SciPy, dipolar sum over the spin density: 8 s on 4 vCPUs (Intel Xeon).", "r²SCAN single point with force-theorem magnetic anisotropy, continued from the converged state, 2 runs (9 atoms, 360 k-points, spin-polarised): 5.7 min (2,880-point k-mesh for the non-self-consistent bands) and 13 min (9,720-point k-mesh for the non-self-consistent bands) on 4 vCPUs (Intel Xeon).", "Together these used 78 vCPU-minutes."]}}